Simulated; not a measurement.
{"formula": "Ba4SrIr", "space_group": "C2/c", "property": "electric field gradients and quadrupole couplings", "method": {"name": "r²SCAN", "program": "dft", "known_error": "These runs use the DFT code's usual PAW data, as the ground state did."}, "notes": ["The gradients are for atoms at rest. Vzz is the tensor's principal value of largest size. A coupling is the size of eQVzz/h, for the isotope's tabulated quadrupole moment Q (Stone, IAEA, INDC(NDS)-0833, 2021). A site's number counts its element's sites in the structure's order.", "Spin–orbit coupling is left out, which can move the gradients at and beside Ir. In our tests it moved some heavy elements' by next to nothing, and Bi's in Bi₂Se₃ by over half.", "The remaining notes are on the crystal's structure and ground state.", "r²SCAN can give a metal moments that are too large, or that the real one lacks, and can choose the wrong order."], "caution": "Some of these results are doubtful; see the notes after them.", "values": {"sites": {"Ba1": {"Vzz_1e21_V_per_m2": -4.68, "asymmetry": 0.76, "isotope": "137Ba", "quadrupole_coupling_size_MHz": 26.7, "highest_NQR_line_MHz": 14.6}, "Ba2": {"Vzz_1e21_V_per_m2": -6.76, "asymmetry": 0.47, "isotope": "137Ba", "quadrupole_coupling_size_MHz": 38.6, "highest_NQR_line_MHz": 20.0}, "Sr": {"Vzz_1e21_V_per_m2": -0.81, "asymmetry": 0.48, "isotope": "87Sr", "quadrupole_coupling_size_MHz": 5.98, "highest_NQR_line_MHz": 0.978}, "Ir": {"Vzz_1e21_V_per_m2": 7.55, "asymmetry": 0.64, "Vzz_axis": "at 12° to its shortest bond (to Ba)", "isotope": "191Ir", "quadrupole_coupling_size_MHz": 149, "highest_NQR_line_MHz": 79.4}}}, "structure": {"cell": {"a": 20.118, "b": 7.787, "c": 8.498, "beta": 106.56}, "sites": [["Ba", "8f", 0.108, 0.1038, 0.9506], ["Ba", "8f", 0.2016, 0.4306, 0.6612], ["Sr", "4e", 0, 0.4031, 0.25], ["Ir", "4c", 0.25, 0.25, 0]], "relaxed_in": "r²SCAN", "starting_structure": "a calculated one from the Alexandria database"}, "ground_state": {"method": "r²SCAN", "program": "dft", "energy_above_hull_meV_per_atom": null, "magnetic_order": "ferromagnetic", "kind_of_order_is_decided_in_this_method": false}, "notes_on_the_results": {"notes": ["By Löwdin's projections in the DFT code, Ir's d orbitals hold 8.33 electrons, and dxy + dx²−y² − (dxz + dyz)/2 − dz² is +0.03, with z along the axis of Vzz. These counts move charge from anions to cations, so they compare only between sites with like neighbours, and to about 0.03 electron. A positive imbalance makes Vzz more positive, but uneven p orbitals, which aren't counted, often outweigh it.", "The gradient at Ir is less sure than the known error says.", "At Ba1, Ba2 and Sr, a coarser mesh of k-points may change the gradient by up to a quarter, or by 0.04 × 10²¹ V/m² where it is small.", "The remaining notes are on the crystal's structure and ground state.", "We don't give the energy above the hull, which is in doubt."]}, "run_times": {"this_property": ["r²SCAN single point with electric field gradients (12 atoms, 360 k-points, spin-polarised): 6.9 min on 16 vCPUs (Intel Xeon).", "r²SCAN single point with electric field gradients on a coarser k-mesh as a check (12 atoms, 162 k-points, spin-polarised): 5.6 min on 16 vCPUs (Intel Xeon).", "r²SCAN single point, 2 runs (12 atoms, 162 k-points, spin-polarised): 6.0 to 14 min each on 16 vCPUs (AMD EPYC).", "Together these used 8.6 vCPU-hours."]}}